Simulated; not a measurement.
{"formula": "KHTeOF4", "space_group": "P2_1", "property": "infrared spectrum", "method": {"name": "r²SCAN, from the harmonic vibrations at Γ and the Born charges", "program": "dft", "known_error": "In our tests of r²SCAN on 200 measured infrared and Raman lines of 41 crystals, half of the frequencies were within 1.6% and nine in ten within 7%, soft ones worst, but no intensity was compared with a measurement."}, "notes": ["By symmetry, the optical modes are 23A + 22B, seen in both Raman and infrared spectra.", "Only a few kinds of bond are examined in naming a mode's motion, so it may also stretch others.", "The lines are at their harmonic, transverse frequencies. Stability away from Γ wasn't calculated. Intensities are areas, averaged over directions and for a mole of the formula as it's written. A relative one has the largest as 100. Brackets give the direction of the field that is absorbed. Only the main shares of the kinetic energy are given.", "Harmonic stretches of bonds to H lie several per cent above the real ones.", "The values leave out spin–orbit coupling.", "The remaining notes are on the crystal's structure and ground state.", "The gap of a halide in r²SCAN is typically 25 to 35% too narrow, by our tests."], "caution": "The crystal's structure or ground state is in some doubt; see the notes after the results.", "structure": {"cell": {"a": 4.965, "b": 6.824, "c": 7.575, "beta": 105.94}, "sites": [["K", "2a", 0.1686, 0, 0.2911], ["H", "2a", 0.25, 0.4582, 0.3713], ["Te", "2a", 0.4436, 0.9358, 0.8294], ["O", "2a", 0.4304, 0.393, 0.3844], ["F", "2a", 0.0866, 0.0158, 0.6321], ["F", "2a", 0.1722, 0.3418, 0.0387], ["F", "2a", 0.3389, 0.6509, 0.7809], ["F", "2a", 0.4009, 0.7038, 0.179]], "relaxed_in": "r²SCAN", "starting_structure": "a calculated one from the Materials Project"}, "values": {"infrared_active_lines": 45, "strongest_line_cm-1": 3452, "its_intensity_km_per_mol": 1410, "total_intensity_km_per_mol": 3435, "highest_polar_longitudinal_frequency_cm-1": 3489, "lines": [{"frequency_cm-1": 50, "symmetry": "B (⊥ b)", "relative_intensity": 0, "raman_active": true, "kinetic_energy": "Te 43%, F 32%, K 17%", "motion": "shifts HTeOF₄ groups"}, {"frequency_cm-1": 55, "symmetry": "A (∥ b)", "relative_intensity": 0, "raman_active": true, "kinetic_energy": "F 88%", "motion": "turns HTeOF₄ groups"}, {"frequency_cm-1": 56, "symmetry": "A (∥ b)", "relative_intensity": 0, "raman_active": true, "kinetic_energy": "Te 51%, F 31%", "motion": "shifts HTeOF₄ groups"}, {"frequency_cm-1": 59, "symmetry": "A (∥ b)", "relative_intensity": 0, "raman_active": true, "kinetic_energy": "Te 59%, F 24%", "motion": "shifts HTeOF₄ groups"}, {"frequency_cm-1": 70, "symmetry": "B (⊥ b)", "relative_intensity": 0, "raman_active": true, "kinetic_energy": "F 86%", "motion": "turns HTeOF₄ groups"}, {"frequency_cm-1": 81, "symmetry": "A (∥ b)", "relative_intensity": 3, "raman_active": true, "kinetic_energy": "K 44%, F 43%"}, {"frequency_cm-1": 88, "symmetry": "B (⊥ b)", "relative_intensity": 0, "raman_active": true, "kinetic_energy": "K 58%, F 35%"}, {"frequency_cm-1": 102, "symmetry": "A (∥ b)", "relative_intensity": 0, "raman_active": true, "kinetic_energy": "F 43%, K 41%"}, {"frequency_cm-1": 109, "symmetry": "B (⊥ b)", "relative_intensity": 0, "raman_active": true, "kinetic_energy": "F 66%, O 20%", "motion": "turns HTeOF₄ groups"}, {"frequency_cm-1": 118, "symmetry": "A (∥ b)", "relative_intensity": 1, "raman_active": true, "kinetic_energy": "F 46%, K 41%"}, {"frequency_cm-1": 122, "symmetry": "B (⊥ b)", "relative_intensity": 3, "raman_active": true, "kinetic_energy": "K 51%, F 37%"}, {"frequency_cm-1": 124, "symmetry": "A (∥ b)", "relative_intensity": 0, "raman_active": true, "kinetic_energy": "F 79%", "motion": "turns HTeOF₄ groups"}, {"frequency_cm-1": 134, "symmetry": "B (⊥ b)", "relative_intensity": 1, "raman_active": true, "kinetic_energy": "F 56%, K 28%", "motion": "turns HTeOF₄ groups"}, {"frequency_cm-1": 136, "symmetry": "A (∥ b)", "relative_intensity": 0, "raman_active": true, "kinetic_energy": "K 71%, F 21%"}, {"frequency_cm-1": 141, "symmetry": "B (⊥ b)", "relative_intensity": 2, "raman_active": true, "kinetic_energy": "K 47%, F 40%"}, {"frequency_cm-1": 150, "symmetry": "A (∥ b)", "relative_intensity": 0, "raman_active": true, "kinetic_energy": "F 75%", "motion": "bends HTeOF₄ groups"}, {"frequency_cm-1": 161, "symmetry": "A (∥ b)", "relative_intensity": 0, "raman_active": true, "kinetic_energy": "F 59%, K 34%", "motion": "bends HTeOF₄ groups"}, {"frequency_cm-1": 163, "symmetry": "B (⊥ b)", "relative_intensity": 0, "raman_active": true, "kinetic_energy": "F 81%", "motion": "bends HTeOF₄ groups"}, {"frequency_cm-1": 166, "symmetry": "B (⊥ b)", "relative_intensity": 0, "raman_active": true, "kinetic_energy": "F 52%, K 30%", "motion": "bends HTeOF₄ groups"}, {"frequency_cm-1": 212, "symmetry": "B (⊥ b)", "relative_intensity": 0, "raman_active": true, "kinetic_energy": "F 87%", "motion": "bends HTeOF₄ groups"}, {"frequency_cm-1": 215, "symmetry": "A (∥ b)", "relative_intensity": 0, "raman_active": true, "kinetic_energy": "F 94%", "motion": "bends HTeOF₄ groups"}, {"frequency_cm-1": 218, "symmetry": "A (∥ b)", "relative_intensity": 0, "raman_active": true, "kinetic_energy": "F 86%", "motion": "bends HTeOF₄ groups"}, {"frequency_cm-1": 222, "symmetry": "B (⊥ b)", "relative_intensity": 0, "raman_active": true, "kinetic_energy": "F 96%", "motion": "bends HTeOF₄ groups"}, {"frequency_cm-1": 255, "symmetry": "B (⊥ b)", "relative_intensity": 12, "raman_active": true, "kinetic_energy": "F 69%, Te 24%", "motion": "bends HTeOF₄ groups"}, {"frequency_cm-1": 263, "symmetry": "A (∥ b)", "relative_intensity": 0, "raman_active": true, "kinetic_energy": "F 75%, Te 21%", "motion": "bends HTeOF₄ groups"}, {"frequency_cm-1": 334, "symmetry": "A (∥ b)", "relative_intensity": 5, "raman_active": true, "kinetic_energy": "O 56%, F 32%", "motion": "bends HTeOF₄ groups"}, {"frequency_cm-1": 344, "symmetry": "B (⊥ b)", "relative_intensity": 0, "raman_active": true, "kinetic_energy": "O 57%, F 33%", "motion": "bends HTeOF₄ groups"}, {"frequency_cm-1": 367, "symmetry": "B (⊥ b)", "relative_intensity": 18, "raman_active": true, "kinetic_energy": "F 38%, O 35%, Te 23%", "motion": "bends HTeOF₄ groups"}, {"frequency_cm-1": 371, "symmetry": "A (∥ b)", "relative_intensity": 0, "raman_active": true, "kinetic_energy": "O 59%, F 24%", "motion": "bends HTeOF₄ groups"}, {"frequency_cm-1": 387, "symmetry": "B (⊥ b)", "relative_intensity": 13, "raman_active": true, "kinetic_energy": "F 64%, O 29%", "motion": "stretches Te–F antisymmetrically"}, {"frequency_cm-1": 397, "symmetry": "A (∥ b)", "relative_intensity": 10, "raman_active": true, "kinetic_energy": "F 80%, Te 17%", "motion": "stretches Te–F antisymmetrically"}, {"frequency_cm-1": 420, "symmetry": "A (∥ b)", "relative_intensity": 22, "raman_active": true, "kinetic_energy": "F 78%, Te 16%", "motion": "stretches Te–F antisymmetrically"}, {"frequency_cm-1": 434, "symmetry": "B (⊥ b)", "relative_intensity": 8, "raman_active": true, "kinetic_energy": "F 78%, Te 18%", "motion": "stretches Te–F antisymmetrically"}, {"frequency_cm-1": 451, "symmetry": "A (∥ b)", "relative_intensity": 4, "raman_active": true, "kinetic_energy": "F 94%", "motion": "stretches Te–F antisymmetrically"}, {"frequency_cm-1": 469, "symmetry": "B (⊥ b)", "relative_intensity": 4, "raman_active": true, "kinetic_energy": "F 87%", "motion": "stretches Te–F"}, {"frequency_cm-1": 490, "symmetry": "A (∥ b)", "relative_intensity": 1, "raman_active": true, "kinetic_energy": "F 93%", "motion": "stretches Te–F"}, {"frequency_cm-1": 513, "symmetry": "B (⊥ b)", "relative_intensity": 0, "raman_active": true, "kinetic_energy": "F 93%", "motion": "stretches Te–F"}, {"frequency_cm-1": 656, "symmetry": "A (∥ b)", "relative_intensity": 7, "raman_active": true, "kinetic_energy": "H 80%, O 16%", "motion": "bends HTeOF₄ groups"}, {"frequency_cm-1": 661, "symmetry": "B (⊥ b)", "relative_intensity": 7, "raman_active": true, "kinetic_energy": "H 74%, O 18%", "motion": "bends HTeOF₄ groups"}, {"frequency_cm-1": 664, "symmetry": "B (⊥ b)", "relative_intensity": 7, "raman_active": true, "kinetic_energy": "O 65%, H 22%", "motion": "stretches Te–O"}, {"frequency_cm-1": 673, "symmetry": "A (∥ b)", "relative_intensity": 0, "raman_active": true, "kinetic_energy": "O 67%, H 19%", "motion": "stretches Te–O"}, {"frequency_cm-1": 1143, "symmetry": "A (∥ b)", "relative_intensity": 0, "raman_active": true, "kinetic_energy": "H 93%", "motion": "bends HTeOF₄ groups"}, {"frequency_cm-1": 1143, "symmetry": "B (⊥ b)", "relative_intensity": 7, "raman_active": true, "kinetic_energy": "H 93%", "motion": "bends HTeOF₄ groups"}, {"frequency_cm-1": 3452, "symmetry": "B (⊥ b)", "relative_intensity": 100, "raman_active": true, "kinetic_energy": "H 94%", "motion": "stretches O–H"}, {"frequency_cm-1": 3452, "symmetry": "A (∥ b)", "relative_intensity": 3, "raman_active": true, "kinetic_energy": "H 94%", "motion": "stretches O–H"}]}, "ground_state": {"method": "r²SCAN", "program": "dft", "energy_above_hull_meV_per_atom": 0, "magnetic_order": "none"}, "notes_on_the_results": {"notes": ["The Born charges, as means over directions and each element's atoms, are 1.23 for K, 0.59 for H, 3.86 for Te, −1.14 for O and −1.13 for F. A line's dipole needn't follow from the mean Born charges, since their principal values run from 0.22 to 1.21 for H, from 2.85 to 4.49 for Te, from −1.70 to −0.79 for O and from −2.20 to −0.46 for F.", "The remaining notes are on the crystal's structure and ground state.", "The crystal's relaxation moved far from the starting structure."]}, "run_times": {"this_property": ["r²SCAN DFPT Γ-point phonons, permittivity and Born charges with their ground state (16 atoms, 40 k-points, further k-points of its own for the field's response): 39 s on 16 vCPUs (AMD EPYC)."]}}